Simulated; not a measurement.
{"formula": "CsKNi(CN)4", "space_group": "C2/c", "property": "band gap under pressure", "method": {"name": "r²SCAN, from cells of slightly less and more volume with the shape and atoms relaxed, at 0 K", "program": "dft", "known_error": "In our tests of r²SCAN on nine mostly stiff crystals without moments, the gap's dE/d ln V was on average 1.0 eV from the measured one and its dE/dP 7 meV per GPa, though a soft crystal's error per GPa can be many times that."}, "notes": ["The remaining notes are on the crystal's structure and ground state.", "The gap in r²SCAN is typically 20 to 30% too narrow, by our tests."], "caution": "Some of these results are doubtful; see the notes after them.", "structure": {"cell": {"a": 10.089, "b": 13.838, "c": 7.355, "beta": 123.52}, "sites": [["Cs", "4e", 0, 0.126, 0.25], ["K", "4e", 0, 0.4879, 0.25], ["Ni", "4c", 0.25, 0.25, 0], ["C", "8f", 0.1609, 0.305, 0.7302], ["C", "8f", 0.2299, 0.1318, 0.8731], ["N", "8f", 0.1067, 0.3393, 0.5584], ["N", "8f", 0.2213, 0.0583, 0.7898]], "relaxed_in": "r²SCAN", "starting_structure": "a calculated one from the Open Quantum Materials Database"}, "values": {"gap_slope_with_pressure_meV_per_GPa": -7.6, "gap_slope_with_log_volume_eV": 0.11, "least_direct_gap_slope_with_log_volume_eV": -0.55, "hydrostatic_bulk_modulus_GPa": 14.8}, "ground_state": {"method": "r²SCAN", "program": "dft", "energy_above_hull_meV_per_atom": 63, "band_gap_eV": 3.4, "magnetic_order": "none"}, "notes_on_the_results": {"notes": ["With 2% less and more volume (steps of 0.02 in ln V), and the shape and atoms relaxed, the pressure changes by +0.31 and −0.28 GPa, which is a bulk modulus of 14.8 GPa. Each 1% of volume changes a by 0.55%, b by 0.25% and c by 0.43%, and the angles too.", "The r²SCAN gap changes by −2 meV when squeezed and by +2 meV when stretched, so dE/d ln V is 0.11 eV and dE/dP is −7.6 meV per GPa.", "The least direct gap changes by +9 meV when squeezed and by −13 meV when stretched, so its dE/d ln V is −0.55 eV and its dE/dP is 36.9 meV per GPa.", "A slope of under 1 eV in the volume is within the method's error, so even its sign is unsure.", "The remaining notes are on the crystal's structure and ground state.", "The crystal's relaxation began in space group P-1 with 22 atoms in the primitive cell, and ended within 0.03 Å of the higher symmetry of space group C2/c."]}, "run_times": {"this_property": ["r²SCAN relaxation in a fixed cell, 11 runs (22 atoms, 96 k-points): from 18 s (2 steps) to 41 s (5 steps) on 16 vCPUs (AMD EPYC), summing to 5.5 min.", "r²SCAN single point with band energies, 3 runs (22 atoms): from 9 s (3×3×3 k-mesh, bands at 40 k-points) to 11 s (3×3×3 k-mesh, bands at 56 k-points) on 16 vCPUs (AMD EPYC), summing to 31 s.", "Together these used 97 vCPU-minutes."]}}